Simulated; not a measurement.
{"formula": "La8P3NTe4", "space_group": "R-3m", "property": "electric field gradients and quadrupole couplings", "method": {"name": "r²SCAN+rVV10", "program": "dft", "known_error": "In our tests on 74 crystals, 83 quadrupole couplings of various elements lay typically 10% from the measured ones, and within 25% four times in five, though small ones can be far off."}, "notes": ["The gradients are for atoms at rest. Vzz is the tensor's principal value of largest size. A coupling is the size of eQVzz/h, for the isotope's tabulated quadrupole moment Q (Stone, IAEA, INDC(NDS)-0833, 2021). A site's number counts its element's sites in the structure's order.", "Spin–orbit coupling is left out, which can move the gradients at and beside Te. In our tests it moved some heavy elements' by next to nothing, and Bi's in Bi₂Se₃ by over half."], "caution": "Some of these results are doubtful; see the notes after them.", "structure": {"cell": {"a": 8.542, "c": 22.171}, "sites": [["La", "6c", 0, 0, 0.2392], ["La", "18h", 0.1574, 0.8426, 0.5686], ["P", "9d", 0.5, 0, 0.5], ["N", "3b", 0, 0, 0.5], ["Te", "3a", 0, 0, 0], ["Te", "9e", 0.5, 0, 0]], "relaxed_in": "r²SCAN+rVV10", "starting_structure": "a calculated one from the Alexandria database"}, "values": {"sites": {"La1": {"Vzz_1e21_V_per_m2": 1.04, "asymmetry": 0.0, "isotope": "139La", "quadrupole_coupling_size_MHz": 5.16, "highest_NQR_line_MHz": 1.11}, "La2": {"Vzz_1e21_V_per_m2": 3.61, "asymmetry": 0.15, "isotope": "139La", "quadrupole_coupling_size_MHz": 18.0, "highest_NQR_line_MHz": 3.84}, "P": {"Vzz_1e21_V_per_m2": -0.49, "asymmetry": 0.69}, "N": {"Vzz_1e21_V_per_m2": 0.19, "asymmetry": 0.0, "Vzz_axis": "along c", "isotope": "14N", "quadrupole_coupling_size_MHz": 0.093, "highest_NQR_line_MHz": 0.07}, "Te1": {"Vzz_1e21_V_per_m2": 2.37, "asymmetry": 0.0}, "Te2": {"Vzz_1e21_V_per_m2": 4.35, "asymmetry": 0.36}}}, "ground_state": {"method": "r²SCAN+rVV10", "program": "dft", "energy_above_hull_meV_per_atom": 62, "magnetic_order": "none"}, "notes_on_the_results": {"notes": ["By Löwdin's projections, N's p orbital along the axis of Vzz holds 1.38 electrons, and the two across it 1.38 each on average. These counts move charge from anions to cations, so they compare only between sites with like neighbours, and to about 0.03 electron. In our tests an imbalance of under 0.2 electron followed the gradient poorly.", "At La1, La2, P, Te1 and Te2, a coarser mesh of k-points may change the gradient by up to a quarter, or by 0.04 × 10²¹ V/m² where it is small."]}, "run_times": {"this_property": ["r²SCAN+rVV10 single point with electric field gradients, 2 runs (16 atoms): 18 s (6×6×6 k-mesh) and 23 s (432 k-points) on 16 vCPUs (AMD EPYC).", "r²SCAN+rVV10 single point (16 atoms, 448 k-points): 32 s on 16 vCPUs (AMD EPYC).", "Together these used 19 vCPU-minutes."]}}